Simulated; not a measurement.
{"formula": "La2MnRh3Sb4", "space_group": "P-4m2", "property": "magnetic moments under pressure", "method": {"name": "r²SCAN, from cells of slightly less and more volume with the shape and atoms relaxed, at 0 K", "program": "dft", "known_error": "In our tests of r²SCAN on three strongly magnetic metals, the net moment's fall with pressure was within 12% of the measured one in two of them, but three times too small in YFe₂, and in 29 crystals whose d ln m/d ln V was 1 or more, another meta-GGA found no magnetic order in half, and typically differed by a factor of two in the rest."}, "notes": ["The values leave out spin–orbit coupling.", "The remaining notes are on the crystal's structure and ground state.", "r²SCAN can give a metal moments that are too large, or that the real one lacks, and can choose the wrong order."], "caution": "Some of these results are doubtful; see the notes after them.", "structure": {"cell": {"a": 4.56, "c": 10.695}, "sites": [["La", "2g", 0, 0.5, 0.2535], ["Mn", "1a", 0, 0, 0], ["Rh", "1b", 0.5, 0.5, 0], ["Rh", "2g", 0, 0.5, 0.6183], ["Sb", "1c", 0.5, 0.5, 0.5], ["Sb", "1d", 0, 0, 0.5], ["Sb", "2g", 0, 0.5, 0.8633]], "relaxed_in": "r²SCAN", "starting_structure": "a calculated one from the Alexandria database"}, "values": {"log_moment_slope_with_log_volume": 0.39, "hydrostatic_bulk_modulus_GPa": 106}, "ground_state": {"method": "r²SCAN", "program": "dft", "energy_above_hull_meV_per_atom": 47, "magnetic_order": "ferromagnetic"}, "notes_on_the_results": {"notes": ["With 2% less and more volume (steps of 0.02 in ln V), and the shape and atoms relaxed, in the same magnetic order, the pressure changes by +2.22 and −2.02 GPa, which is a bulk modulus of 106 GPa. Each 1% of volume changes a by 0.34% and c by 0.32%.", "The integral of the spin density's size, which is 0.49 μB per atom, changes by −0.80% when squeezed and by +0.74% when stretched, so d ln m/d ln V is 0.39. The net moment changes by −0.043 and +0.042 μB per formula unit.", "Its elastic constants didn't settle whether the structure is mechanically stable, and these results are for it with its symmetry kept."]}, "run_times": {"this_property": ["r²SCAN relaxation in a fixed cell, 5 runs (10 atoms, 384 k-points, spin-polarised): from 25 s (1 step) to 65 s (3 steps) on 16 vCPUs, summing to 3.5 min."]}}